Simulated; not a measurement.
{"formula": "Bi12SnO20", "space_group": "I23", "property": "point defect", "of": {"defect": "interstitial H"}, "method": {"name": "DD-RSH-CAM supercell at one k-point, with the atoms held where r²SCAN left them after a search in PBEsol, and corrected for its size", "program": "VASP 6.6.1, with our DFT code for the band gap and the permittivities, and pydefect 0.10.1 for the correction", "known_error": "Hydrogen's levels were 0.13 eV from measured ones on average in eight semiconductors, though in wide gaps it came out deep where a shallow state is also seen."}, "notes": ["Charges from +1 to −1 were calculated, in a supercell of 66 atoms whose images lie 10.3 Å apart. There, at one mean-value k-point, away from Γ, VASP relaxed nine defect structures with PBEsol, and then, with r²SCAN, the best at each charge that the defect held. A relaxation stops, often at its first step in the second functional, once it is predicted to gain under 4 meV more in the first or 8 meV in the second, and that gain is counted. One that runs out of steps may have up to 50 meV left. The size correction (after Kumagai and Oba) uses a static permittivity of 39.", "Only its likeliest places were calculated, so a lower one may have been missed. Only the nearest neighbours are listed, so longer bonds may be left out.", "In our tests on nine oxides of Zn, Cd or main-group metals, DD-RSH-CAM's gap was always wider than the measured one, by 0.7 eV on average. So this gap may be too wide, and levels may lie nearer one edge or both than is given.", "The remaining notes are on the crystal's structure and ground state.", "With spin–orbit coupling a gap in r²SCAN is usually too narrow, so it needn't be nearer the real one than the gap without."], "caution": "The crystal's structure or ground state is in some doubt; see the notes after the results.", "values": {"host_band_gap_eV": 4.14, "stable_charges": [1, -1], "transition_levels": [{"charges": "+1/-1", "above_valence_band_eV": 3.59, "below_conduction_band_eV": 0.56}]}, "structure": {"cell": {"a": 10.26}, "sites": [["Bi", "24f", 0.0153, 0.1767, 0.3198], ["Sn", "2a", 0, 0, 0], ["O", "8c", 0.1888, 0.1888, 0.1888], ["O", "8c", 0.3894, 0.3894, 0.3894], ["O", "24f", 0.0119, 0.3661, 0.7455]], "relaxed_in": "r²SCAN", "starting_structure": "a calculated one from the Materials Cloud three-dimensional crystals database, as copied in the data set Massive Atomic Diversity"}, "ground_state": {"method": "r²SCAN", "program": "our DFT code", "energy_above_hull_meV_per_atom": 16, "magnetic_order": "none"}, "notes_on_the_results": {"notes": ["VASP then ran DD-RSH-CAM on three of the defect's structures and on the perfect cell, with the atoms held. Those are the states that were stable in r²SCAN or might become so, and the hybrid hasn't tested any other charge. The valence-band top is the perfect cell's highest level, moved by r²SCAN's step from its k-point to the true top, and the gap of 4.1 eV is DD-RSH-CAM's by our DFT code. These values leave out spin–orbit coupling, which narrows the ground state's gap by 0.28 eV. DD-RSH-CAM's share of exact exchange falls from 100% at short range to 18% at long range, which is the inverse of the crystal's electronic permittivity, and is half way between at 0.4 Å.", "As the Fermi level rises through the gap, the defect's charge goes from +1 to −1. (+1/−1) lies 3.59 eV above the valence-band top and 0.56 eV below the conduction-band bottom. It takes more than one electron at once (negative U), and there the charge 0 lies 0.55 eV higher by a hydrogen-like estimate.", "Counting from the valence-band top, the study from r²SCAN's energies, in HSE06's gap of 3.5 eV, has (+1/−1) at 2.91 eV. That puts (+1/−1) 0.61 eV below HSE06's conduction-band bottom.", "At a charge of +1, it has 1 O at 0.98 Å. At a charge of −1, it has 4 Bi at 2.48 to 2.51 Å and 8 O at 2.90 to 2.95 Å.", "The remaining notes are on the crystal's structure and ground state.", "The ground state's band edges weren't searched for again with spin–orbit coupling, so its gap with that may be too wide.", "Without spin–orbit coupling, a wide gap in r²SCAN of an oxide of Bi is typically within about 10% of the measured edge of absorption."]}, "run_times": {"this_property": ["Our DFT code, r²SCAN DFPT permittivity and Born charges with their ground state (33 atoms, 3×3×3 k-mesh, further k-points of its own for the field's response): 37 s on 16 vCPUs (AMD EPYC).", "Our DFT code, RPA@r²SCAN dielectric matrix at one q-point with its ground state (33 atoms, 1 k-point, 2,253 empty bands, 100 eV screening cutoff): 71 s on 16 vCPUs (AMD EPYC).", "Our DFT code, DD-RSH-CAM single point (33 atoms, 3×3×3 k-mesh): 1.9 min on 16 vCPUs (AMD EPYC).", "Our DFT code, DD-RSH-CAM's screened stand-in single point with band energies (33 atoms, 3×3×3 k-mesh, bands at 1 k-point): 2.8 min on 16 vCPUs (AMD EPYC).", "Our DFT code, r²SCAN single point (33 atoms, 5×5×5 k-mesh): 16 s on 16 vCPUs (AMD EPYC).", "Our DFT code, HSE06 single point with band energies (33 atoms, 3×3×3 k-mesh, bands at 1 k-point): 96 s on 16 vCPUs (AMD EPYC).", "Our DFT code, r²SCAN single point with band energies (33 atoms, 32 k-points, bands at 4 k-points): 24 s on 4 vCPUs (AMD EPYC).", "Our DFT code, r²SCAN DFPT Γ-point phonons, permittivity and Born charges with their ground state (33 atoms, 3×3×3 k-mesh, further k-points of its own for the field's response): 2.4 min on 16 vCPUs (AMD EPYC).", "pydefect, finite-size charge corrections, 17 runs: 2 to 3 s each on 4 vCPUs, summing to 45 s.", "Its runs, timed or not, include those on the perfect crystal, and the semilocal search for the defect's structures."]}}